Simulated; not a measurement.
{"formula": "Tl2VBr5", "space_group": "Cmcm", "property": "altermagnetism and spin splitting", "method": {"name": "r²SCAN+U+rVV10 (U = 1 eV on V)", "program": "dft", "known_error": "Its classing of a given order agreed with a second analysis for all 137 antiferromagnets in our tests, so it is as sure as the calculated order and structure."}, "notes": ["The values leave out spin–orbit coupling.", "The remaining notes are on the crystal's structure and ground state.", "In our tests on five chlorides and bromides, the gap in r²SCAN with a U was up to 1.5 eV too narrow.", "r²SCAN+U+rVV10 can choose the wrong magnetic order, or give one to a crystal that really has none."], "values": {"is_altermagnet": false, "largest_spin_moment_within_a_sphere_μB": 1.86, "best_other_order_less_best_altermagnet_meV_per_magnetic_atom": -1.3}, "structure": {"cell": {"a": 11.432, "b": 8.936, "c": 10.033}, "sites": [["Tl", "8g", 0.2294, 0.247, 0.25], ["V", "4a", 0, 0, 0], ["Br", "4c", 0, 0.9144, 0.25], ["Br", "8e", 0.2225, 0, 0], ["Br", "8f", 0, 0.2739, 0.055]], "relaxed_in": "r²SCAN+U+rVV10 (U = 1 eV on V)", "starting_structure": "a calculated one, made by putting other elements into a structure from the Materials Project or the Crystallography Open Database and relaxing it with the learned potential PET-OMat"}, "ground_state": {"method": "r²SCAN+U+rVV10", "program": "dft", "energy_above_hull_meV_per_atom": 27, "magnetic_order": "antiferromagnetic"}, "notes_on_the_results": {"notes": ["In the calculated order, spins are opposed in all of the V–V pairs at 5.02 Å and in all at 7.25 Å. The real crystal's pattern can be another.", "It isn't an altermagnet, since a translation takes one spin's atoms to the other's, which makes the two spins' bands the same at every k-point. Of the orders that were searched, the best altermagnet lies 1.3 meV per V higher. That compares the best order of each sort on the structure and k-points of the search's rougher runs, and so leaves out what each gains by relaxing."]}}